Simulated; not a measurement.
{"formula": "Li4PbPtO6", "space_group": "C2", "property": "relaxed structure and formation energy", "method": {"name": "r²SCAN", "program": "our DFT code", "known_error": "On oxides and halides in our tests, it missed measured formation enthalpies by 0.07 eV per atom and volumes by 1% on average. Its competing phases and elements may have used any of our builds. Put on one zero, their energies agreed within 0.13 meV per atom in nine of ten, but about one magnetic run in fifty ended in another state."}, "notes": ["A learned potential took the relaxation's first steps, and DFT finished it. No distortion of lower symmetry was looked for, except any that an order of spins or orbitals brings, so the crystal may be unstable against one.", "The values with spin–orbit coupling rest on a further run, with no atom moved. All the others leave it out. In our tests on six compounds, our DFT code and VASP differed by 0.01 eV per atom on average in the coupling's effect on the formation energy.", "The hull is built from a list of measured and predicted phases of these elements, in the same method. Most of those were relaxed by a learned potential and then loosely by DFT, which in a few left the potential's cell as it was.", "In our tests the cohesive energies of 22 transition metals missed by 0.4 eV per atom on average, and a compound carries its elements' errors in proportion.", "Without spin–orbit coupling, which lowers free atoms of Tl, Pb, Bi and Po, the cohesive energy is too high.", "A label such as Li1 counts that element's sites, in the structure's order.", "The formation energy is relative to bcc Li, fcc Pb, fcc Pt and O₂ molecules.", "Our list of phases has no other structure of this formula, so none was compared.", "In our tests on compounds of Rh, Ir, Pd, Pt or Au with oxygen or a halogen, the gap in r²SCAN was typically 30 to 50% narrower than HSE06's, which may itself be too wide."], "values": {"formation_energy_eV_per_atom": -1.553, "energy_above_hull_meV_per_atom": 0, "cohesive_energy_eV_per_atom": 4.21, "band_gap_eV": 2.04, "gap_is_direct": false, "least_direct_gap_eV": 2.38, "density_g_per_cm3": 7.13, "volume_Å3_per_atom": 10.21, "magnetic_order": "none", "formation_energy_with_spin_orbit_eV_per_atom": -1.54, "band_gap_with_spin_orbit_eV": 1.96, "least_direct_gap_with_spin_orbit_eV": 2.23, "dimensions_of_bonding": 3, "is_polar": true, "nearest_neighbours_Å": {"Li–O": 2.01, "Pt–O": 2.02, "Pb–O": 2.18}, "neighbours": {"Li1 and Li2": "6 O (4 at 2.01 to 2.10 and 2 at 2.45 to 2.59 Å) [LiO₆ octahedron, uneven bonds, angles 79 to 100°]", "Li3 and Li4": "6 O at 2.07 to 2.32 Å [LiO₆ octahedron, uneven bonds, angles 79 to 105°]", "Pb": "6 O (2 at 2.18, 2 at 2.19 and 2 at 2.20 Å) [PbO₆ octahedron, angles 81 to 95°]", "Pt": "6 O (4 at 2.02 and 2 at 2.04 Å) [PtO₆ octahedron]", "O1": "1 Pt at 2.02 Å, 4 Li at 2.07 to 2.59 Å and 1 Pb at 2.18 Å", "O2": "4 Li at 2.01 to 2.23 Å, 1 Pt at 2.02 Å and 1 Pb at 2.20 Å", "O3": "1 Pt at 2.04 Å, 4 Li (2 at 2.07, 1 at 2.18 and 1 at 2.45 Å) and 1 Pb at 2.19 Å"}, "shortest_distances_of_other_pairs_Å": {"Li–Li": 2.72, "Li–Pt": 2.87, "Li–Pb": 3.07, "Pb–Pt": 3.1}, "lowest_mixture_of_other_formulas": [{"formula": "Li2PbO3", "space_group": "C2/c", "share_of_atoms": 0.5, "formation_energy_eV_per_atom": -1.583, "structure_is_from": "the Materials Project"}, {"formula": "Li2PtO3", "space_group": "C2", "share_of_atoms": 0.5, "formation_energy_eV_per_atom": -1.495, "structure_is_from": "the Materials Project"}], "energy_above_that_mixture_meV_per_atom": -14}, "structure": {"cell": {"a": 5.323, "b": 9.426, "c": 5.14, "beta": 108.24}, "sites": [["Li", "2a", 0, 0, 0], ["Li", "2a", 0, 0.289, 0], ["Li", "2a", 0, 0.6154, 0], ["Li", "2b", 0, 0.4694, 0.5], ["Pb", "2b", 0, 0.8047, 0.5], ["Pt", "2b", 0, 0.1353, 0.5], ["O", "4c", 0.2256, 0.288, 0.7362], ["O", "4c", 0.2398, 0.1371, 0.2631], ["O", "4c", 0.2269, 0.9815, 0.7393]], "relaxed_in": "r²SCAN", "before_relaxation": {"source": "a calculated one from the Open Quantum Materials Database", "space_group": "C2", "cell": {"a": 5.35, "b": 9.299, "c": 5.21, "beta": 109.67}, "sites": [["Li", "2a", 0, 0, 0], ["Li", "2a", 0, 0.3093, 0], ["Li", "2a", 0, 0.6348, 0], ["Li", "2b", 0, 0.4794, 0.5], ["Pb", "2b", 0, 0.8147, 0.5], ["Pt", "2b", 0, 0.1465, 0.5], ["O", "4c", 0.2335, 0.3015, 0.743], ["O", "4c", 0.2347, 0.146, 0.2625], ["O", "4c", 0.2365, 0.9911, 0.7454]]}}, "notes_on_the_results": {"notes": ["Through their 6 O, Li1 to Li3 each share edges with 8 Li, 2 Pb and 2 Pt, and corners with 2 Li (Li–O–Li 174°), 2 Pb and 2 Pt. Through its 6 O, Li4 shares edges with 6 Li, 3 Pb and 3 Pt, and corners with 6 Li (Li–O–Li 174°). Through its 6 O, Pb shares edges with 9 Li and 3 Pt, and corners with 6 Li. Through its 6 O, Pt shares edges with 9 Li and 3 Pb, and corners with 6 Li.", "The relaxed crystal is itself among the listed phases, one from OQMD.", "No moments survive from a start with parallel spins.", "The band gap is indirect, from a point near k = (0.53, 0, −0.58) to Γ. The least direct gap lies at Γ. Here k is in the reciprocal axes of the conventional cell."]}, "run_times": {"relaxation_and_ground_state": ["The learned potential PET-MAD, first guess at the structure, which DFT may not use (12 atoms): 15 s on 4 vCPUs (AMD EPYC).", "Our DFT code, r²SCAN single point, 3 runs (12 atoms): from 14 s (60 k-points) to 42 s (288 k-points) on 4 vCPUs (Intel Xeon), summing to 76 s.", "Our DFT code, r²SCAN relaxation (12 atoms, 80 k-points, 6 steps): 23 s on 4 vCPUs (Intel Xeon).", "Our DFT code, r²SCAN single point with band energies (12 atoms, 80 k-points, bands at 150 k-points): 5 s on 16 vCPUs (AMD EPYC).", "Our DFT code, r²SCAN single point with band energies (12 atoms, 80 k-points, bands at 24 k-points): 18 s on 4 vCPUs (Intel Xeon).", "Our DFT code, r²SCAN+SOC single point with band energies (12 atoms, 60 k-points, bands at 10 k-points): 10 s on 16 vCPUs (Intel Xeon).", "Together these used 13 vCPU-minutes."]}}